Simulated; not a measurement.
{"formula": "CsTl2ZnF5", "space_group": "I4/mcm", "property": "relaxed structure and formation energy", "method": {"name": "r²SCAN", "program": "our DFT code", "known_error": "On oxides and halides in our tests, it missed measured formation enthalpies by 0.07 eV per atom and volumes by 1% on average. Its competing phases and elements may have used any of our builds. Put on one zero, their energies agreed within 0.13 meV per atom in nine of ten, but about one magnetic run in fifty ended in another state."}, "notes": ["A learned potential took the relaxation's first steps, and DFT finished it. No distortion of lower symmetry was looked for, except any that an order of spins or orbitals brings, so the crystal may be unstable against one.", "The values with spin–orbit coupling rest on a further run, with no atom moved. All the others leave it out. In our tests on six compounds, our DFT code and VASP differed by 0.01 eV per atom on average in the coupling's effect on the formation energy.", "The hull is built from a list of measured and predicted phases of these elements, in the same method. Most of those were relaxed by a learned potential and then loosely by DFT, which in a few left the potential's cell as it was.", "Without spin–orbit coupling, which lowers free atoms of Tl, Pb, Bi and Po, the cohesive energy is too high.", "A label such as F1 counts that element's sites, in the structure's order.", "The formation energy is relative to bcc Cs, hcp Tl, hcp Zn and F₂ molecules.", "Our list of phases has no other structure of this formula, so none was compared.", "Without spin–orbit coupling, the gap in r²SCAN of a halide of Tl or Pb is typically about 10% too narrow."], "values": {"formation_energy_eV_per_atom": -2.347, "energy_above_hull_meV_per_atom": 43, "cohesive_energy_eV_per_atom": 3.54, "band_gap_eV": 3.45, "gap_is_direct": false, "least_direct_gap_eV": 3.46, "density_g_per_cm3": 6.61, "volume_Å3_per_atom": 19.6, "magnetic_order": "none", "formation_energy_with_spin_orbit_eV_per_atom": -2.305, "band_gap_with_spin_orbit_eV": 3.35, "least_direct_gap_with_spin_orbit_eV": 3.37, "dimensions_of_bonding": 3, "is_polar": false, "nearest_neighbours_Å": {"Zn–F": 1.9, "Tl–F": 2.67, "Cs–F": 3.11}, "neighbours": {"Cs": "10 F (2 at 3.11 and 8 at 3.13 Å)", "Tl": "8 F (2 at 2.67, 2 at 2.75 and 4 at 3.17 Å)", "Zn": "4 F at 1.90 Å [ZnF₄ tetrahedron, angles 105 to 112°]", "F1": "4 Tl at 2.75 Å and 2 Cs at 3.11 Å", "F2": "1 Zn at 1.90 Å, 3 Tl (1 at 2.67 and 2 at 3.17 Å) and 2 Cs at 3.13 Å"}, "shortest_distances_of_other_pairs_Å": {"Tl–Zn": 3.69, "Cs–Zn": 3.77, "Tl–Tl": 3.88}, "lowest_mixture_of_other_formulas": [{"formula": "Cs4Zn3F10", "space_group": "Cmce", "share_of_atoms": 0.472, "formation_energy_eV_per_atom": -2.819, "structure_is_from": "the Materials Project"}, {"formula": "TlF", "space_group": "Pbcm", "share_of_atoms": 0.333, "formation_energy_eV_per_atom": -1.882, "structure_is_from": "the Materials Project"}, {"formula": "Tl2ZnF4", "space_group": "I4/mmm", "share_of_atoms": 0.194, "formation_energy_eV_per_atom": -2.221, "structure_is_from": "OQMD"}], "energy_above_that_mixture_meV_per_atom": 43}, "structure": {"cell": {"a": 7.532, "c": 12.436}, "sites": [["Cs", "4a", 0, 0, 0.25], ["Tl", "8h", 0.1869, 0.6869, 0], ["Zn", "4b", 0, 0.5, 0.25], ["F", "4c", 0, 0, 0], ["F", "16l", 0.1412, 0.6412, 0.3434]], "relaxed_in": "r²SCAN", "before_relaxation": {"source": "a calculated one from the Alexandria database", "space_group": "I4/mcm", "cell": {"a": 7.702, "c": 12.771}, "sites": [["Cs", "4a", 0, 0, 0.25], ["Tl", "8h", 0.1926, 0.6926, 0], ["Zn", "4b", 0, 0.5, 0.25], ["F", "4c", 0, 0, 0], ["F", "16l", 0.14, 0.64, 0.3432]]}}, "notes_on_the_results": {"notes": ["Through its 8 F, Tl shares faces with 5 Tl, edges with 2 Zn, and corners with 2 Tl and 2 Zn. Through its 4 F, Zn shares edges with 4 Tl, and corners with 4 Tl. That count leaves out Cs.", "No moments survive from a start with parallel spins.", "The band gap is indirect, from Γ to the zone-boundary point k = (0, 0, 1). The least direct gap lies at the zone-boundary point k = (0, 0, 1). Here k is in the reciprocal axes of the conventional cell."]}, "run_times": {"relaxation_and_ground_state": ["The learned potential PET-MAD, first guess at the structure, which DFT may not use (18 atoms): 15 s on 4 vCPUs (AMD EPYC).", "Our DFT code, r²SCAN single point, 3 runs (18 atoms): from 10 s (16 k-points) to 15 s (5×5×5 k-mesh) on 4 vCPUs (Intel Xeon), summing to 36 s.", "Our DFT code, r²SCAN relaxation (18 atoms, 3×3×3 k-mesh, 5 steps): 13 s on 4 vCPUs (Intel Xeon).", "Our DFT code, r²SCAN single point with band energies, 2 runs (18 atoms, 3×3×3 k-mesh): 11 s (bands at 6 k-points) and 19 s (bands at 29 k-points) on 4 vCPUs (Intel Xeon).", "Our DFT code, r²SCAN+SOC single point with band energies (18 atoms, 16 k-points, bands at 8 k-points): 14 s on 16 vCPUs (Intel Xeon).", "Together these used 10 vCPU-minutes."]}}